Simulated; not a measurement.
{"formula": "SrAu5Al2", "space_group": "Immm", "property": "plasma frequency and Fermi velocity", "method": {"name": "r²SCAN", "program": "The DFT code and BoltzTraP2 26.3.1", "known_error": "In our tests on 28 metals, its plasma frequencies missed the measured ones by 13% in the median and were mostly too high, most of all in the magnets Fe and FeSn, at 1.7 and 2.6 times the measured."}, "notes": ["BoltzTraP2 interpolated the bands from 1513 irreducible k-points. The sums over the Fermi surface are at 300 K, without spin–orbit coupling. The plasma frequency is Drude's, unscreened. All electrons are taken to have one mean free path λ, which isn't calculated. Correlations that make electrons heavier are left out."], "values": {"plasma_frequency_eV": 5.53, "rms_fermi_velocity_1e5_m_per_s": 8.58, "resistivity_times_mean_free_path_1e-16_ohm_m2": 14.2, "lowest_plasma_frequency_eV": 4.69, "highest_plasma_frequency_eV": 6.1, "resistivity_times_mean_free_path_along_best_axis_1e-16_ohm_m2": 11.6, "resistivity_times_mean_free_path_along_worst_axis_1e-16_ohm_m2": 19.8}, "structure": {"cell": {"a": 4.24, "b": 7.03, "c": 10.906}, "sites": [["Sr", "2a", 0, 0, 0], ["Au", "2d", 0.5, 0, 0.5], ["Au", "8l", 0, 0.2026, 0.359], ["Al", "4j", 0.5, 0, 0.2644]], "relaxed_in": "r²SCAN", "starting_structure": "a calculated one from the Alexandria database"}, "ground_state": {"method": "r²SCAN", "program": "dft", "energy_above_hull_meV_per_atom": 44, "magnetic_order": "none"}, "notes_on_the_results": {"notes": ["The plasma frequency is 6.10 eV along b, 5.72 along a and 4.69 along c, with a root mean square of 5.53. On their own k-mesh, these sums have 0.32 states per eV and atom at the Fermi level.", "The resistivity times λ is 11.6 × 10⁻¹⁶ Ω m² along b, 13.4 along a and 19.8 along c, with a harmonic mean of 14.2."]}, "run_times": {"this_property": ["r²SCAN single point with band energies (8 atoms, 300 k-points, bands at 98 k-points): 26 s on 4 vCPUs (Intel Xeon).", "r²SCAN single point with band energies, 7 runs (8 atoms, 300 k-points): from 9 s (bands at 221 k-points) to 17 s (bands at 757 k-points) on 16 vCPUs (AMD EPYC), summing to 1.7 min.", "BoltzTraP2, band interpolation and Boltzmann transport, 4 runs (8 atoms, 6 bands): from 10 s (221 irreducible k-points) to 27 s (1,513 irreducible k-points) on 4 vCPUs (AMD EPYC), summing to 62 s.", "Together these used 33 vCPU-minutes."]}}